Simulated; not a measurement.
{"material": "amorphous Mg₀.₆Ti₀.₄O₁.₄ on GaAs", "family": "amorphous insulators on silicon, germanium and other cubic channels", "design": {"channel": "GaAs", "host": "Mg", "guest": "Ti", "share": 0.4, "nitrogen": 0}, "what": "one periodic stack of amorphous Mg₀.₆Ti₀.₄O₁.₄ and GaAs(001), with two interfaces", "formula": "Ga48Mg36Ti24As40O96", "method": "A stack is periodic, with two abrupt interfaces on GaAs(001), and has no native oxide, interlayer, hydrogen or fixed charge. Both of the channel's faces end in Ga. The insulator has just enough extra anions to take the electrons of the faces' cut bonds. The insulator was melted and quenched between the faces by the learned potential PET-MAD, with every mass set to 25 u, under restraints that keep the channel whole, its back bonds free of anions, the anions apart and the film unpolarised. Then r²SCAN relaxed it for up to about eight steps at one k-point, with the channel's inner planes held, and lined up the two sides by the potentials at their atoms. The insulator's edges are medians over 6 cells of the glass alone, which PET-MAD quenched and r²SCAN relaxed. They are from PBE0 with 1/ε∞ of exact exchange, in one snapshot of PET-MAD's zero-point and 300 K vibrations. The channel's edges are HSE06's at r²SCAN's lattice, with the valence edge raised as spin–orbit coupling raises r²SCAN's. The code is our DFT code, but for the channel's lattice and spin–orbit shift and the glass's ε∞, which are VASP's.", "check_against_measurements": {"summary": "This method failed its check, against internal photoemission from one group on 12 channels and photoemission from seven groups on silicon. Between channels, a change in the insulator's conduction edge over the channel's valence edge was 0.68 eV off (root mean square), where 0.5 was allowed and predicting no change gives 0.70. A change of insulator was 0.69 eV off for electrons, against 0.64, and 0.87 for holes, against 0.92. Without silica, both were about twice as far off as predicting no change. Against internal photoemission, the conduction edges of insulators other than silica lay 0.5 eV too low on silicon, on average, and 0.5 eV too high on germanium. Barriers for holes were 0.7 eV too high on average, and Al₂O₃'s and HfO₂'s on silicon 0.9 to 2.3 eV too high. Nine of the alloy channels weren't compared, SiGe among them. The channel's gap, which the barrier for electrons subtracts, is unchecked, as are the density, the permittivity and the bonds.", "properties": {}}, "caveats": ["The potential feels no long-range field, and it sets where the ions near the interface end up, and so the interface's dipole. Melting eight pairs again in r²SCAN moved their mean barriers by up to 0.7 eV, and the standard errors leave that out.", "A stack has a gap if r²SCAN gives it over 0.3 eV at its one k-point. The others are averaged in, and the mean is unsound if they are the majority.", "By our own rule, a cell is partly crystallised if its cations' strongest Bragg peak is over half a perfect crystal's. Glassy ones have 0.15 to 0.4 of it, and some lie between.", "The hybrid's gaps of these glasses can miss those of real films by about 2 eV either way. Silica's is 9.9 eV against a measured 8.9 (Afanas'ev and Stesmans, 2000)."], "this_stack": {"electron_barrier_ev": 1.547, "hole_barrier_ev": 3.074, "r2scan_gap_at_one_k_point_ev": 1.63}, "mean_of_all_stacks": {"electron_barrier_ev": 1.76, "hole_barrier_ev": 2.858, "percent_with_a_gap": 100.0}, "partly_crystallised": false, "strongest_bragg_peak_of_the_cations": 0.196, "mean_atom_of_the_channel_faces": {"bonds_to_insulator_anions": 2.0, "bonds_to_insulator_cations": 0.25, "bonds_along_the_face": 0.0, "share_with_under_four_bonds": 0.0}, "largest_force_left_ev_angstrom": 0.107, "quench_ps": 14.7, "structure_from_learned_potential": {"lattice_angstrom": [[11.336, 0.0, 0.0], [0.0, 11.336, 0.0], [0.0, 0.0, 31.283]], "sites_fractional": [["Ga", 0.0093, 0.9955, 0.4495], ["Ga", 0.2247, 0.21, 0.4518], ["Ga", 0.0055, 0.5252, 0.4554], ["Ga", 0.3018, 0.783, 0.4576], ["Ga", 0.4956, 0.0079, 0.4462], ["Ga", 0.7041, 0.2225, 0.4577], ["Ga", 0.5013, 0.5122, 0.4522], ["Ga", 0.7153, 0.729, 0.452], ["As", 0.1205, 0.3749, 0.4141], ["As", 0.3659, 0.1244, 0.4025], ["As", 0.1359, 0.8656, 0.4094], ["As", 0.3731, 0.6304, 0.4085], ["As", 0.6145, 0.3682, 0.4085], ["As", 0.8628, 0.1209, 0.4126], ["As", 0.6216, 0.8737, 0.406], ["As", 0.8739, 0.634, 0.4082], ["Ga", 0.9941, 0.2491, 0.3659], ["Ga", 0.2453, 0.9946, 0.3608], ["Ga", 0.0023, 0.7509, 0.3625], ["Ga", 0.2447, 0.4967, 0.3646], ["Ga", 0.4964, 0.2498, 0.361], ["Ga", 0.751, 0.9988, 0.3627], ["Ga", 0.499, 0.749, 0.3612], ["Ga", 0.7487, 0.4974, 0.3643], ["As", 0.125, 0.125, 0.3171], ["As", 0.375, 0.375, 0.3171], ["As", 0.125, 0.625, 0.3171], ["As", 0.375, 0.875, 0.3171], ["As", 0.625, 0.125, 0.3171], ["As", 0.875, 0.375, 0.3171], ["As", 0.625, 0.625, 0.3171], ["As", 0.875, 0.875, 0.3171], ["Ga", 0.0, 0.0, 0.2718], ["Ga", 0.25, 0.25, 0.2718], ["Ga", 0.0, 0.5, 0.2718], ["Ga", 0.25, 0.75, 0.2718], ["Ga", 0.5, 0.0, 0.2718], ["Ga", 0.75, 0.25, 0.2718], ["Ga", 0.5, 0.5, 0.2718], ["Ga", 0.75, 0.75, 0.2718], ["As", 0.125, 0.375, 0.2265], ["As", 0.375, 0.125, 0.2265], ["As", 0.125, 0.875, 0.2265], ["As", 0.375, 0.625, 0.2265], ["As", 0.625, 0.375, 0.2265], ["As", 0.875, 0.125, 0.2265], ["As", 0.625, 0.875, 0.2265], ["As", 0.875, 0.625, 0.2265], ["Ga", 0.0, 0.25, 0.1812], ["Ga", 0.25, 0.0, 0.1812], ["Ga", 0.0, 0.75, 0.1812], ["Ga", 0.25, 0.5, 0.1812], ["Ga", 0.5, 0.25, 0.1812], ["Ga", 0.75, 0.0, 0.1812], ["Ga", 0.5, 0.75, 0.1812], ["Ga", 0.75, 0.5, 0.1812], ["As", 0.125, 0.125, 0.1359], ["As", 0.375, 0.375, 0.1359], ["As", 0.125, 0.625, 0.1359], ["As", 0.375, 0.875, 0.1359], ["As", 0.625, 0.125, 0.1359], ["As", 0.875, 0.375, 0.1359], ["As", 0.625, 0.625, 0.1359], ["As", 0.875, 0.875, 0.1359], ["Ga", 0.0007, 0.0025, 0.0907], ["Ga", 0.2443, 0.2524, 0.0921], ["Ga", 0.9963, 0.5075, 0.0895], ["Ga", 0.2517, 0.7501, 0.089], ["Ga", 0.4995, 0.0045, 0.091], ["Ga", 0.742, 0.2563, 0.09], ["Ga", 0.5023, 0.5038, 0.0891], ["Ga", 0.7462, 0.7535, 0.0881], ["As", 0.1302, 0.3857, 0.0464], ["As", 0.3654, 0.1257, 0.0479], ["As", 0.1251, 0.8788, 0.0438], ["As", 0.3943, 0.6439, 0.043], ["As", 0.6215, 0.3816, 0.0407], ["As", 0.8812, 0.1403, 0.0496], ["As", 0.6318, 0.8968, 0.0429], ["As", 0.8721, 0.632, 0.0405], ["Ga", 0.9892, 0.2791, 0.0032], ["Ga", 0.2652, 0.9862, 0.9987], ["Ga", 0.9724, 0.7902, 0.999], ["Ga", 0.2717, 0.5044, 0.006], ["Ga", 0.4608, 0.2728, 0.0042], ["Ga", 0.7747, 0.021, 0.9995], ["Ga", 0.4957, 0.8027, 0.994], ["Ga", 0.7672, 0.4932, 0.9926], ["O", 0.1246, 0.4997, 0.5702], ["Ti", 0.9665, 0.0514, 0.6847], ["Ti", 0.3845, 0.7002, 0.6149], ["O", 0.4301, 0.0551, 0.558], ["Mg", 0.0248, 0.8468, 0.7721], ["Mg", 0.6625, 0.4523, 0.8949], ["Ti", 0.3794, 0.3517, 0.9164], ["O", 0.2376, 0.8043, 0.7151], ["Mg", 0.8707, 0.2992, 0.6545], ["Ti", 0.6155, 0.2443, 0.6232], ["O", 0.7392, 0.3088, 0.5051], ["O", 0.8765, 0.9096, 0.9781], ["O", 0.5261, 0.0564, 0.8948], ["O", 0.3734, 0.8911, 0.9702], ["O", 0.3081, 0.3619, 0.5737], ["O", 0.6384, 0.5923, 0.4678], ["O", 0.1882, 0.5902, 0.9683], ["O", 0.7899, 0.5182, 0.7465], ["O", 0.3286, 0.5885, 0.7417], ["Ti", 0.1933, 0.9364, 0.6894], ["O", 0.3643, 0.3936, 0.9762], ["O", 0.106, 0.1113, 0.4726], ["Mg", 0.4369, 0.3791, 0.6705], ["Mg", 0.4923, 0.9972, 0.8332], ["O", 0.4189, 0.9206, 0.7776], ["Ti", 0.5678, 0.7001, 0.8232], ["Mg", 0.4786, 0.2607, 0.7781], ["Ti", 0.1394, 0.3343, 0.5837], ["O", 0.0691, 0.5786, 0.6787], ["Mg", 0.6489, 0.9483, 0.9151], ["O", 0.4256, 0.4773, 0.5042], ["O", 0.8326, 0.9973, 0.6546], ["Ti", 0.0612, 0.4544, 0.8481], ["O", 0.2753, 0.4531, 0.6719], ["O", 0.542, 0.4669, 0.712], ["O", 0.2351, 0.0704, 0.9498], ["O", 0.2665, 0.055, 0.7249], ["O", 0.304, 0.0015, 0.6461], ["O", 0.4364, 0.6689, 0.6692], ["Ti", 0.3658, 0.091, 0.914], ["O", 0.9191, 0.1945, 0.7054], ["Mg", 0.4714, 0.9883, 0.617], ["O", 0.6529, 0.2581, 0.7708], ["Mg", 0.6095, 0.201, 0.9108], ["O", 0.2905, 0.2256, 0.8937], ["O", 0.3956, 0.6648, 0.8225], ["O", 0.7286, 0.7876, 0.5084], ["O", 0.8525, 0.4906, 0.5773], ["O", 0.9831, 0.0429, 0.5784], ["O", 0.4637, 0.2033, 0.9506], ["O", 0.8899, 0.7352, 0.6645], ["Mg", 0.7683, 0.8803, 0.8319], ["O", 0.9104, 0.4754, 0.8244], ["O", 0.4434, 0.22, 0.6394], ["Mg", 0.687, 0.702, 0.9116], ["O", 0.3338, 0.9713, 0.8748], ["O", 0.7277, 0.0939, 0.9479], ["Ti", 0.3801, 0.1303, 0.6867], ["Mg", 0.9305, 0.908, 0.9169], ["O", 0.0589, 0.5673, 0.8873], ["O", 0.4685, 0.8206, 0.5853], ["O", 0.089, 0.8876, 0.642], ["O", 0.5594, 0.7953, 0.939], ["O", 0.0293, 0.2905, 0.545], ["O", 0.3138, 0.4784, 0.8882], ["Mg", 0.2626, 0.5691, 0.5318], ["Mg", 0.279, 0.4069, 0.7525], ["O", 0.308, 0.219, 0.5021], ["O", 0.9, 0.4938, 0.4999], ["Mg", 0.0784, 0.1247, 0.5327], ["O", 0.5537, 0.8329, 0.8526], ["O", 0.0241, 0.7706, 0.942], ["O", 0.7383, 0.7153, 0.8083], ["Mg", 0.8591, 0.3212, 0.5495], ["Mg", 0.3539, 0.9007, 0.5385], ["O", 0.8898, 0.1885, 0.7994], ["O", 0.8018, 0.4624, 0.6635], ["O", 0.0502, 0.3419, 0.6347], ["Ti", 0.9895, 0.5635, 0.5473], ["O", 0.765, 0.0417, 0.532], ["Ti", 0.4788, 0.6091, 0.7221], ["Mg", 0.6912, 0.3815, 0.7233], ["Mg", 0.597, 0.115, 0.5391], ["Ti", 0.3549, 0.2057, 0.5554], ["O", 0.2324, 0.7078, 0.6259], ["O", 0.1358, 0.1243, 0.793], ["O", 0.1993, 0.1673, 0.58], ["O", 0.5455, 0.7181, 0.7574], ["O", 0.4013, 0.9048, 0.4769], ["O", 0.0941, 0.1037, 0.6573], ["Mg", 0.555, 0.9006, 0.7353], ["O", 0.6255, 0.0819, 0.6089], ["O", 0.5215, 0.3547, 0.8939], ["O", 0.6915, 0.6689, 0.62], ["Mg", 0.3182, 0.778, 0.7772], ["Mg", 0.104, 0.8003, 0.5273], ["Ti", 0.8465, 0.6034, 0.7896], ["O", 0.6114, 0.595, 0.8635], ["O", 0.0356, 0.3066, 0.8664], ["Mg", 0.6342, 0.7335, 0.5635], ["Ti", 0.7681, 0.8198, 0.6454], ["O", 0.0478, 0.0101, 0.8837], ["O", 0.3946, 0.5753, 0.5793], ["Mg", 0.8415, 0.2363, 0.9383], ["O", 0.5026, 0.0374, 0.692], ["O", 0.1156, 0.3597, 0.7318], ["Ti", 0.4871, 0.4445, 0.5588], ["O", 0.0928, 0.6054, 0.4972], ["Mg", 0.9981, 0.0618, 0.8259], ["O", 0.7527, 0.2993, 0.8901], ["Mg", 0.6784, 0.0534, 0.682], ["Ti", 0.1376, 0.6671, 0.9233], ["Ti", 0.1257, 0.0101, 0.6045], ["O", 0.7722, 0.8645, 0.5862], ["O", 0.1871, 0.4829, 0.8103], ["O", 0.6738, 0.0401, 0.8268], ["O", 0.187, 0.9378, 0.5564], ["O", 0.9577, 0.6816, 0.7612], ["Ti", 0.7226, 0.5137, 0.6153], ["O", 0.0023, 0.1978, 0.9535], ["Ti", 0.1228, 0.4254, 0.6792], ["Mg", 0.114, 0.1614, 0.9102], ["O", 0.6243, 0.5345, 0.5536], ["Mg", 0.4041, 0.8259, 0.9058], ["O", 0.996, 0.7125, 0.5681], ["O", 0.589, 0.1139, 0.4759], ["O", 0.6477, 0.8603, 0.6777], ["O", 0.7787, 0.8495, 0.8941], ["Mg", 0.9003, 0.5973, 0.7023], ["O", 0.2714, 0.7439, 0.5145], ["O", 0.8592, 0.3638, 0.9813], ["O", 0.5199, 0.2761, 0.5571], ["Mg", 0.1784, 0.9011, 0.8657], ["O", 0.7155, 0.553, 0.9423], ["O", 0.0432, 0.9566, 0.7224], ["O", 0.6769, 0.2428, 0.676], ["O", 0.2422, 0.7586, 0.8954], ["Mg", 0.0269, 0.224, 0.7573], ["O", 0.9123, 0.9281, 0.8065], ["O", 0.9702, 0.9015, 0.4986], ["Mg", 0.2434, 0.6443, 0.6881], ["Mg", 0.0478, 0.7203, 0.6316], ["O", 0.7017, 0.0166, 0.7421], ["O", 0.3855, 0.2688, 0.7215], ["Ti", 0.3371, 0.5153, 0.8317], ["Ti", 0.7369, 0.1207, 0.7833], ["O", 0.7855, 0.2493, 0.6008], ["Mg", 0.8653, 0.3082, 0.8436], ["Ti", 0.8297, 0.9006, 0.5318], ["O", 0.4082, 0.4086, 0.7992], ["O", 0.1881, 0.8853, 0.8021], ["Mg", 0.8082, 0.0679, 0.596], ["Mg", 0.7282, 0.4844, 0.5051], ["O", 0.5776, 0.4165, 0.6211], ["Ti", 0.2752, 0.0385, 0.785], ["O", 0.3922, 0.1316, 0.8055]]}, "structure_after_r2scan": {"lattice_angstrom": [[11.336, 0.0, 0.0], [0.0, 11.336, 0.0], [0.0, 0.0, 31.283]], "sites_fractional": [["Ga", 0.0099, 0.9905, 0.4491], ["Ga", 0.2244, 0.2062, 0.4521], ["Ga", 0.007, 0.5202, 0.4549], ["Ga", 0.3032, 0.7787, 0.4575], ["Ga", 0.4959, 0.0037, 0.446], ["Ga", 0.7061, 0.2161, 0.4573], ["Ga", 0.5028, 0.5066, 0.4516], ["Ga", 0.7155, 0.724, 0.4513], ["As", 0.1216, 0.3716, 0.4141], ["As", 0.3666, 0.1227, 0.403], ["As", 0.1378, 0.8624, 0.4092], ["As", 0.3745, 0.6269, 0.4085], ["As", 0.6162, 0.3638, 0.4083], ["As", 0.8642, 0.1171, 0.4126], ["As", 0.6224, 0.8709, 0.4058], ["As", 0.875, 0.6309, 0.4082], ["Ga", 0.994, 0.2471, 0.3657], ["Ga", 0.2454, 0.9941, 0.3608], ["Ga", 0.0018, 0.75, 0.3624], ["Ga", 0.2446, 0.4953, 0.3645], ["Ga", 0.4955, 0.2482, 0.3608], ["Ga", 0.7505, 0.9976, 0.3625], ["Ga", 0.4984, 0.7478, 0.3611], ["Ga", 0.748, 0.4958, 0.3642], ["As", 0.125, 0.125, 0.3171], ["As", 0.375, 0.375, 0.3171], ["As", 0.125, 0.625, 0.3171], ["As", 0.375, 0.875, 0.3171], ["As", 0.625, 0.125, 0.3171], ["As", 0.875, 0.375, 0.3171], ["As", 0.625, 0.625, 0.3171], ["As", 0.875, 0.875, 0.3171], ["Ga", 0.0, 0.0, 0.2718], ["Ga", 0.25, 0.25, 0.2718], ["Ga", 0.0, 0.5, 0.2718], ["Ga", 0.25, 0.75, 0.2718], ["Ga", 0.5, 0.0, 0.2718], ["Ga", 0.75, 0.25, 0.2718], ["Ga", 0.5, 0.5, 0.2718], ["Ga", 0.75, 0.75, 0.2718], ["As", 0.125, 0.375, 0.2265], ["As", 0.375, 0.125, 0.2265], ["As", 0.125, 0.875, 0.2265], ["As", 0.375, 0.625, 0.2265], ["As", 0.625, 0.375, 0.2265], ["As", 0.875, 0.125, 0.2265], ["As", 0.625, 0.875, 0.2265], ["As", 0.875, 0.625, 0.2265], ["Ga", 0.0, 0.25, 0.1812], ["Ga", 0.25, 0.0, 0.1812], ["Ga", 0.0, 0.75, 0.1812], ["Ga", 0.25, 0.5, 0.1812], ["Ga", 0.5, 0.25, 0.1812], ["Ga", 0.75, 0.0, 0.1812], ["Ga", 0.5, 0.75, 0.1812], ["Ga", 0.75, 0.5, 0.1812], ["As", 0.125, 0.125, 0.1359], ["As", 0.375, 0.375, 0.1359], ["As", 0.125, 0.625, 0.1359], ["As", 0.375, 0.875, 0.1359], ["As", 0.625, 0.125, 0.1359], ["As", 0.875, 0.375, 0.1359], ["As", 0.625, 0.625, 0.1359], ["As", 0.875, 0.875, 0.1359], ["Ga", 0.0029, 0.9996, 0.0909], ["Ga", 0.2461, 0.2504, 0.0922], ["Ga", 0.9975, 0.5058, 0.0896], ["Ga", 0.2534, 0.7476, 0.089], ["Ga", 0.5012, 0.0024, 0.091], ["Ga", 0.7441, 0.2543, 0.09], ["Ga", 0.5038, 0.502, 0.089], ["Ga", 0.7479, 0.7517, 0.0883], ["As", 0.1319, 0.3827, 0.0467], ["As", 0.3649, 0.1203, 0.0484], ["As", 0.1265, 0.8741, 0.0438], ["As", 0.3962, 0.6415, 0.0426], ["As", 0.622, 0.3768, 0.0407], ["As", 0.8843, 0.1373, 0.0498], ["As", 0.6348, 0.8946, 0.043], ["As", 0.8727, 0.6279, 0.0407], ["Ga", 0.9931, 0.2744, 0.0034], ["Ga", 0.2675, 0.98, 0.9991], ["Ga", 0.9749, 0.7835, 0.9993], ["Ga", 0.2759, 0.4975, 0.0065], ["Ga", 0.4628, 0.2644, 0.0048], ["Ga", 0.7796, 0.0162, 0.9998], ["Ga", 0.4991, 0.7984, 0.9944], ["Ga", 0.7692, 0.4854, 0.9935], ["O", 0.133, 0.4891, 0.5692], ["Ti", 0.9699, 0.0395, 0.6852], ["Ti", 0.3904, 0.689, 0.6145], ["O", 0.435, 0.0453, 0.5579], ["Mg", 0.0306, 0.8327, 0.7719], ["Mg", 0.6689, 0.4427, 0.8958], ["Ti", 0.384, 0.341, 0.9173], ["O", 0.2427, 0.7917, 0.7144], ["Mg", 0.877, 0.2878, 0.654], ["Ti", 0.6221, 0.2336, 0.623], ["O", 0.7429, 0.3018, 0.5047], ["O", 0.8808, 0.9041, 0.9787], ["O", 0.5319, 0.045, 0.8951], ["O", 0.38, 0.8896, 0.9704], ["O", 0.3151, 0.3494, 0.5758], ["O", 0.6391, 0.5875, 0.4673], ["O", 0.1925, 0.5814, 0.9681], ["O", 0.791, 0.5069, 0.7457], ["O", 0.3335, 0.5773, 0.7415], ["Ti", 0.1979, 0.9241, 0.6888], ["O", 0.3666, 0.384, 0.9769], ["O", 0.1065, 0.106, 0.4721], ["Mg", 0.4409, 0.3655, 0.67], ["Mg", 0.4964, 0.9849, 0.8335], ["O", 0.4243, 0.9067, 0.7775], ["Ti", 0.5699, 0.6874, 0.8237], ["Mg", 0.4808, 0.2473, 0.7773], ["Ti", 0.1455, 0.3246, 0.5837], ["O", 0.0747, 0.5676, 0.679], ["Mg", 0.655, 0.9392, 0.9166], ["O", 0.4292, 0.469, 0.5042], ["O", 0.8381, 0.9866, 0.6542], ["Ti", 0.0627, 0.4455, 0.8476], ["O", 0.2799, 0.4407, 0.6728], ["O", 0.5439, 0.452, 0.7123], ["O", 0.2371, 0.0614, 0.9499], ["O", 0.2717, 0.0414, 0.7247], ["O", 0.3101, 0.9902, 0.646], ["O", 0.4415, 0.6568, 0.669], ["Ti", 0.3717, 0.0793, 0.9154], ["O", 0.9248, 0.1836, 0.7057], ["Mg", 0.4762, 0.9782, 0.6161], ["O", 0.6555, 0.2448, 0.7706], ["Mg", 0.6143, 0.1906, 0.9115], ["O", 0.2978, 0.2142, 0.8942], ["O", 0.3998, 0.6498, 0.8221], ["O", 0.7285, 0.7809, 0.5082], ["O", 0.8621, 0.4799, 0.578], ["O", 0.9881, 0.0343, 0.5787], ["O", 0.4685, 0.1895, 0.9521], ["O", 0.8963, 0.7254, 0.6646], ["Mg", 0.7755, 0.8675, 0.832], ["O", 0.9114, 0.4653, 0.8239], ["O", 0.4513, 0.2069, 0.6396], ["Mg", 0.6901, 0.6928, 0.9121], ["O", 0.3388, 0.9615, 0.875], ["O", 0.7337, 0.0871, 0.9479], ["Ti", 0.3853, 0.1163, 0.6865], ["Mg", 0.9351, 0.8987, 0.9173], ["O", 0.0627, 0.5579, 0.8871], ["O", 0.4732, 0.8103, 0.5852], ["O", 0.0969, 0.8748, 0.6411], ["O", 0.5647, 0.7877, 0.94], ["O", 0.0353, 0.28, 0.5452], ["O", 0.3176, 0.4647, 0.8878], ["Mg", 0.2693, 0.5618, 0.5306], ["Mg", 0.2846, 0.3961, 0.7511], ["O", 0.3062, 0.211, 0.5031], ["O", 0.9032, 0.487, 0.4997], ["Mg", 0.0871, 0.1142, 0.5327], ["O", 0.5537, 0.8192, 0.8535], ["O", 0.0281, 0.7619, 0.9427], ["O", 0.7415, 0.7037, 0.8084], ["Mg", 0.8646, 0.3126, 0.5487], ["Mg", 0.3578, 0.8918, 0.5382], ["O", 0.8937, 0.1746, 0.7994], ["O", 0.81, 0.4518, 0.6632], ["O", 0.0561, 0.3301, 0.6347], ["Ti", 0.9967, 0.5533, 0.5466], ["O", 0.7672, 0.034, 0.5319], ["Ti", 0.4839, 0.5962, 0.7218], ["Mg", 0.694, 0.3684, 0.7229], ["Mg", 0.6007, 0.107, 0.5384], ["Ti", 0.359, 0.1957, 0.5556], ["O", 0.2384, 0.6944, 0.6254], ["O", 0.1407, 0.1097, 0.7924], ["O", 0.2045, 0.157, 0.5812], ["O", 0.5498, 0.705, 0.7572], ["O", 0.4022, 0.8999, 0.4766], ["O", 0.0989, 0.0893, 0.6581], ["Mg", 0.5615, 0.8877, 0.7351], ["O", 0.6314, 0.0702, 0.6094], ["O", 0.5283, 0.3451, 0.8968], ["O", 0.6988, 0.6578, 0.6193], ["Mg", 0.3236, 0.7644, 0.7765], ["Mg", 0.1066, 0.7912, 0.5259], ["Ti", 0.8482, 0.5921, 0.7888], ["O", 0.6155, 0.5845, 0.8643], ["O", 0.0383, 0.298, 0.8659], ["Mg", 0.6391, 0.7213, 0.5628], ["Ti", 0.7743, 0.8077, 0.6445], ["O", 0.0533, 0.9993, 0.8839], ["O", 0.4014, 0.5642, 0.5792], ["Mg", 0.8471, 0.2297, 0.9385], ["O", 0.5083, 0.0243, 0.6927], ["O", 0.1196, 0.3483, 0.7319], ["Ti", 0.4937, 0.4345, 0.5581], ["O", 0.0967, 0.5983, 0.4969], ["Mg", 0.0037, 0.0483, 0.8257], ["O", 0.7579, 0.2892, 0.8898], ["Mg", 0.6828, 0.041, 0.6809], ["Ti", 0.1409, 0.6581, 0.9235], ["Ti", 0.13, 0.9995, 0.6042], ["O", 0.7798, 0.8552, 0.5856], ["O", 0.1883, 0.4738, 0.8099], ["O", 0.6774, 0.0253, 0.8256], ["O", 0.1899, 0.9298, 0.5552], ["O", 0.9611, 0.6684, 0.7609], ["Ti", 0.731, 0.5021, 0.6148], ["O", 0.0087, 0.1931, 0.9537], ["Ti", 0.1266, 0.4141, 0.6793], ["Mg", 0.1197, 0.1504, 0.9107], ["O", 0.6315, 0.5233, 0.5528], ["Mg", 0.4109, 0.8163, 0.9053], ["O", 0.0034, 0.7013, 0.5681], ["O", 0.5906, 0.1088, 0.4756], ["O", 0.6543, 0.8479, 0.6771], ["O", 0.7829, 0.84, 0.8944], ["Mg", 0.9045, 0.5856, 0.7016], ["O", 0.2759, 0.7357, 0.5144], ["O", 0.8617, 0.3567, 0.9819], ["O", 0.5247, 0.2661, 0.5572], ["Mg", 0.1845, 0.8896, 0.8658], ["O", 0.7201, 0.5448, 0.9428], ["O", 0.0476, 0.9422, 0.7221], ["O", 0.6836, 0.2314, 0.676], ["O", 0.2482, 0.7477, 0.8961], ["Mg", 0.0328, 0.2115, 0.7573], ["O", 0.9206, 0.9124, 0.8077], ["O", 0.9723, 0.8942, 0.4982], ["Mg", 0.2498, 0.6317, 0.6874], ["Mg", 0.0536, 0.7085, 0.6312], ["O", 0.7092, 0.0046, 0.7411], ["O", 0.3886, 0.2554, 0.7209], ["Ti", 0.3385, 0.5013, 0.8314], ["Ti", 0.7405, 0.1082, 0.7826], ["O", 0.7915, 0.2386, 0.6004], ["Mg", 0.8687, 0.2974, 0.8428], ["Ti", 0.8313, 0.8927, 0.5306], ["O", 0.4095, 0.3938, 0.799], ["O", 0.1942, 0.8706, 0.8021], ["Mg", 0.8134, 0.0567, 0.5956], ["Mg", 0.7315, 0.4767, 0.5027], ["O", 0.586, 0.4054, 0.6211], ["Ti", 0.2809, 0.0242, 0.7848], ["O", 0.3973, 0.1179, 0.8051]]}, "definitions": "The barrier for holes is the channel's valence edge less the insulator's, and that for electrons is the insulator's conduction edge less the channel's. By our own rule, the glass's valence edge passes over one filled level for every 20 anions, which in oxides usually puts it 0.2 to 0.7 eV under the highest, and with nitrogen can put it further. Its conduction edge passes over up to as many empty levels that are spread over fewer than ten atoms.", "run_times": ["r²SCAN and HSE06 on the channel's crystal in our DFT code (8 atoms): 46 s on 16 vCPUs (Intel Xeon).", "melt, quench and vibrations of the glass with PET-MAD, 6 runs (120 atoms): 4,976 to 8,808 s each on 4 vCPUs (AMD EPYC).", "r²SCAN relaxation of the glass in our DFT code, 6 runs (120 atoms): 245 to 860 s each on 16 vCPUs (AMD EPYC, Intel Xeon).", "levels of the glass in our DFT code, once with HSE06 and twice with dielectric-dependent PBE0, 6 runs (120 atoms): 356 to 1,437 s each on 16 vCPUs (AMD EPYC, Intel Xeon).", "melt and quench of the insulator on the channel with PET-MAD, 10 runs (244 atoms): 561 to 2,334 s each on 16 vCPUs (AMD EPYC, Intel Xeon).", "r²SCAN relaxation of the stack in our DFT code, 10 runs (244 atoms): 209 to 630 s each on 16 vCPUs (AMD EPYC, Intel Xeon)."]}